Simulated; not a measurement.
{"fragment": "RuOF4", "formula": "RuOF4", "covered_by": "Si*, 12 in the cell, or 11.8 a nm²", "face": "Ru(0001)", "about": "Part of a network of reactions for the thermal atomic layer deposition of Ru on itself. The slab was cut from the crystal at rev-vdW-DF2's lattice (a = 2.711, c = 4.276 Å), and is 6.4 Å thick, with its lowest 50% of atoms held. In rev-vdW-DF2's tests of this slab with Cl, CO and an adatom, a finer k-mesh than the energies' moved an energy of adsorption by up to 0.01 eV (0.5%), a wider cell (where the site was the same) by 0.01 eV (0.6%), and more held layers by 0.07 eV (3.3%), where the percentages are of those energies' mean size.", "method": "Plane-wave PAW DFT in our DFT code. rev-vdW-DF2 made the structures and vibrations, from starts that learned potentials proposed, and r²SCAN+rVV10, optB88-vdW and RPBE are single points on those structures. optB88-vdW is close kin to rev-vdW-DF2, so their agreement shows little. RPBE has no dispersion, so it binds large fragments too weakly, to the slab and to each other. A star marks what is adsorbed. Energies are electronic, with no zero-point energy unless they say so. PET-MAD ran with D3 dispersion. The slab is Ru64, with its lowest 32 atoms held, in a cell of 1.02 nm² by 25 Å, with a dipole correction. Its k-mesh is 2×2 shifted for structures and 3×3 shifted for energies, which are extrapolated from a Gaussian smearing of 0.2 eV. Each energy had a search for lower electronic states. rev-vdW-DF2's also tested for a magnet, and the other methods have spin only where it found one. In a bond or a structure the slab's atoms are marked (s) and the layer's (l), and z is from the slab's highest atom under the layer alone. Atoms count as bonded within 1.22 times the sum of their covalent radii plus 0.1 Å, and hollows of different stacking aren't told apart. Wavenumbers are with the slab held still, so by the reduced mass the stretch of a bond to one of its atoms is too low, by up to about half where that atom is much the lighter. The layer is held still too, so the stretch of a heavy atom's bond to one of its light atoms can be several times too low. The layer serves as the surface. Its atoms stay near their places in the lowest arrangement found in which all touch the slab, and none of the slab's moves by over about 1.8 Å. Each energy is taken against that layer alone. Whatever the equation names is added to the whole layer. Whether such a layer would form, or last at a process's temperature, isn't tested here.", "the_layer_alone_in_rev-vdW-DF2": {"copies_by_their_bonds": {"Si to 3 Ru": 12}, "contacts_of_bonding_length_between_copies": {"Si–Si": 16}}, "known_errors": ["Against 9 binding energies of H, O and small molecules on Ru, Rh and Ir, derived from measurements, the mean absolute error was 0.33 eV (29% of the mean size) in rev-vdW-DF2, 0.49 (43%) in r²SCAN+rVV10, 0.33 (29%) in optB88-vdW and 0.29 (25%) in RPBE. In rev-vdW-DF2, all of them were too strong. RPBE's error is mostly that of NH₃ and two alkanes, which it binds too weakly or not at all. In rev-vdW-DF2, 7 differences between them of over 0.2 eV (0.61 on average) were 25% off, and 100% had the right sign. So rev-vdW-DF2 missed our pass mark (0.2 eV and 25%, with differences under 50% off and 85% right in sign). Trends between faces are barely tested. No measured case had a halogen, a precursor or a large ligand, or was on Mo or a compound.", "In all 26 whole reactions that were checked against tabulated enthalpies (of metal halides, carbonyls and RuO₄), all four methods put the way from the gaseous precursor to the film too far uphill, by a mean 1.6 to 1.9 eV a molecule (47% to 57% of the mean size). Their spread doesn't show this error, and how it's shared among the steps is unknown.", "That check is of clean faces. Among spectators only two values were checked, water's binding among O on Ru and CO's barrier to burning among O on Rh (with 0.44 of a layer, against the measured 0.5), and the mean absolute error was 0.18 eV (20% of the mean size) in rev-vdW-DF2, 0.33 (37%) in r²SCAN+rVV10, 0.18 (21%) in optB88-vdW and 0.27 (30%) in RPBE. These are too few for a pass.", "A lower arrangement may exist. A fragment that is no step's reactant has seldom had such a start.", "Of 161 random states and tops on covered faces, a search twice as long from another seed found one lower by over 0.1 eV for 29 (18%), by 1.12 eV at most, and only a higher one for 25. It found one for 1 of the 2 that had none.", "In 14 random cases with no spin in the narrower cells, VASP's r²SCAN+rVV10 gave the saddles' heights over their two ends within 0.008 eV of this program's on average (1.0% of their mean size), and 0.04 eV at worst."], "search": "The learned potential PET-MAD relaxed 112 starts, and then 96 changes to the lowest. The starts brought the free molecule down onto the layer, and as that could bond its centre to the surface, 72 more were docked. Another learned potential relaxed the lowest again, with more starts. DFT relaxed 5 of the proposed structures.", "reaction": "RuOF4(g) → RuOF4*", "its_energy_eV": {"covered": {"rev-vdW-DF2": -6.94, "r²SCAN+rVV10": -8.27, "optB88-vdW": -7.01, "RPBE": -5.79, "range": "2.48 eV, 35% of their mean size (1.33 eV without RPBE)", "signs": "agree"}, "clean": {"rev-vdW-DF2": -4.61, "r²SCAN+rVV10": -5.4, "optB88-vdW": -4.69, "RPBE": -2.98}}, "rise_from_the_clean_face_eV": {"rev-vdW-DF2": -2.34, "r²SCAN+rVV10": -2.86, "optB88-vdW": -2.32, "RPBE": -2.81, "range": "0.54 eV, 21% of their mean size (0.54 eV without RPBE)", "signs": "agree"}, "in_rev-vdW-DF2": {"bonded": "Ru to 3 Si; F to 1 Si (×3); O to 1 Si", "bonded_on_the_clean_face": "Ru to 3 Ru; F to 1 Ru (×3); O to 2 Ru", "bonds_to_the_slab_Å": {"Ru1–Si(l)": [2.35, 2.55, 2.73], "F2–Si(l)": [1.7], "F3–Si(l)": [1.73], "F5–Si(l)": [1.68], "O6–Si(l)": [1.62]}, "own_bonds_Å": {"Ru1–F2": 2.34, "Ru1–F3": 2.12, "Ru1–F4": 1.9, "Ru1–F5": 2.21, "Ru1–O6": 2.01}, "bader_charge_e": -3.43, "bader_charges_e": {"Ru1": 0.85, "F2": -0.83, "F3": -0.8, "F4": -0.55, "F5": -0.81, "O6": -1.28}, "work_function_eV": {"the_layer_alone": 5.14, "with_it": 6.1}, "structure_Å": "Ru1 0.00 0.00 3.05; F2 -2.34 0.02 3.05; F3 0.01 -2.12 3.10; F4 -0.12 0.19 4.93; F5 0.06 2.21 3.07; O6 2.01 0.07 2.94; Si(l) -1.72 -0.01 1.46; Si(l) 1.88 0.18 1.34; Si(l) 0.09 2.16 1.39; Si(l) -0.01 -2.69 1.47"}, "doubts": ["Some of these results are doubtful; see the notes after them."], "notes_on_the_results": {"doubts": ["RuOF4* moves an atom of the slab or the layer by 1.03 Å, so it doesn't simply lie on the face as that was cut.", "In rev-vdW-DF2 1 of 5 starts of RuOF4* didn't stay as they were. The lowest of those became RuOF2* + 2 F*, 1.89 eV below the given state, which may be short-lived.", "On PET-MAD 81 of 112 starts of RuOF4* broke up, so it may split as it lands. Its state is only the lowest that stayed whole."]}, "run_times": ["a search for a fragment's layers with the learned potential PET-MAD (86 atoms): 1,168 s on 16 vCPUs (AMD EPYC).", "anneals by molecular dynamics, and relaxations with a learned potential, and not DFT (76 atoms): 113 s on one shared H100.", "relaxations with a learned potential, and not DFT, 2 runs (76 to 82 atoms): 2 to 15 s each on one shared H100.", "rev-vdW-DF2 relaxation of a slab in our DFT code, 10 runs (76 to 82 atoms): 38 to 746 s each on 16 vCPUs (AMD EPYC, Intel Xeon).", "rev-vdW-DF2 single point on a slab in our DFT code, with a search for lower electronic states, 4 runs (76 to 82 atoms): 16 to 331 s each on 16 vCPUs (AMD EPYC).", "a search for a fragment's poses with the learned potential PET-MAD (82 atoms): 1,525 s on 16 vCPUs (AMD EPYC).", "r²SCAN+rVV10 single point on a slab in our DFT code, with a search for lower electronic states, 2 runs (76 to 82 atoms): 120 to 192 s each on 16 vCPUs (AMD EPYC).", "optB88-vdW single point on a slab in our DFT code, with a search for lower electronic states, 2 runs (76 to 82 atoms): 33 to 117 s each on 16 vCPUs (AMD EPYC, Intel Xeon).", "RPBE single point on a slab in our DFT code, with a search for lower electronic states, 2 runs (76 to 82 atoms): 46 to 120 s each on 16 vCPUs (AMD EPYC, Intel Xeon).", "rev-vdW-DF2 force constants of an adsorbate by finite differences in our DFT code (82 atoms): 648 s on 16 vCPUs (AMD EPYC)."]}